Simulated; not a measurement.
{"formula": "Fe3B2", "space_group": "P4/mbm", "property": "Raman spectrum", "method": {"name": "harmonic modes at Γ, from force constants by displacements in r²SCAN", "program": "The DFT code, with our own scripts for the modes and their symmetries", "known_error": "In our tests on 8 metals, half of 23 measured Raman lines were met within 2.1%, but three were 13 to 15% off."}, "notes": ["Only a few kinds of bond are examined in naming a mode's motion, so it may also stretch others.", "The lines' areas aren't calculated.", "Scattering by magnons is left out.", "The k-points can move a metal's low modes far: in our tests a denser mesh raised one by half in one metal, and made a large imaginary one real in another.", "The remaining notes are on the crystal's structure and ground state.", "r²SCAN can give a metal moments that are too large, or that the real one lacks, and can choose the wrong order."], "caution": "Some of these results are doubtful; see the notes after them.", "structure": {"cell": {"a": 5.525, "c": 2.896}, "sites": [["Fe", "2a", 0, 0, 0], ["Fe", "4h", 0.1757, 0.6757, 0.5], ["B", "4g", 0.3848, 0.8848, 0]], "relaxed_in": "r²SCAN", "starting_structure": "a calculated one from the Open Quantum Materials Database"}, "values": {"lines_allowed_by_symmetry": 8, "strongest_line_cm-1": null, "strongest_line_percent_of_area": null, "strongest_line_efficiency_1e-9_per_cm_per_sr": null, "total_efficiency_1e-9_per_cm_per_sr": null, "lines": [{"frequency_cm-1": 162, "symmetry": "B1g", "kinetic_energy_and_motion": "Fe 98%"}, {"frequency_cm-1": 216, "symmetry": "A1g", "kinetic_energy_and_motion": "Fe 98%"}, {"frequency_cm-1": 233, "symmetry": "Eg", "kinetic_energy_and_motion": "Fe 98%"}, {"frequency_cm-1": 245, "symmetry": "B2g", "kinetic_energy_and_motion": "Fe 100%"}, {"frequency_cm-1": 492, "symmetry": "Eg", "kinetic_energy_and_motion": "B 98%; turns B₂ groups"}, {"frequency_cm-1": 547, "symmetry": "B1g", "kinetic_energy_and_motion": "B 98%; turns B₂ groups"}, {"frequency_cm-1": 696, "symmetry": "A1g", "kinetic_energy_and_motion": "B 98%; stretches B–B"}, {"frequency_cm-1": 739, "symmetry": "B2g", "kinetic_energy_and_motion": "B 100%; stretches B–B"}], "optical_modes_by_where_symmetry_allows_them": {"Raman": "2A1g + 2B1g + 2B2g + 2Eg", "infrared": "2A2u + 5Eu", "neither Raman nor infrared": "A1u + 2A2g + 2B1u"}}, "ground_state": {"method": "r²SCAN", "program": "dft", "energy_above_hull_meV_per_atom": 0, "magnetic_order": "ferromagnetic"}, "notes_on_the_results": {"notes": ["In r²SCAN the crystal has no gap, so any laser would be in resonance.", "A separate calculation of its harmonic spectrum, by frozen waves, found no imaginary mode at its own wavevectors."]}, "run_times": {"this_property": ["r²SCAN finite-difference Γ-point phonons with their ground state (10 atoms, 980 k-points, spin-polarised): 5.8 min on 16 vCPUs (AMD EPYC)."]}}